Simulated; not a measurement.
{"formula": "ScNbO4", "space_group": "Pnc2", "property": "piezoelectric response", "method": {"name": "r²SCAN, from the Berry phases and stresses of strained cells, the Born charges and the vibrations at Γ, at 0 K", "program": "dft", "known_error": "In our tests of r²SCAN on three crystals like wurtzite, d₃₃ was 2 to 20% from the measured one, and a soft crystal's coefficients, or those whose electrons' and atoms' parts largely cancel, can be much further off."}, "notes": ["The coefficients are the independent ones of one domain, in Voigt's notation, with x along a and y in the plane of a and b. e is for a held strain, and d for a free crystal.", "The remaining notes are on the crystal's structure and ground state.", "In a wide-gap oxide of Ti, V, Nb, Ta, Mo or W, the gap in r²SCAN is typically 0 to 15% below the measured edge of absorption, by our tests."], "caution": "Some of these results are doubtful; see the notes after them.", "structure": {"cell": {"a": 5.104, "b": 4.813, "c": 5.705}, "sites": [["Sc", "2a", 0, 0, 0], ["Nb", "2b", 0.5, 0, 0.3667], ["O", "4c", 0.189, 0.2115, 0.2853], ["O", "4c", 0.337, 0.7397, 0.5658]], "relaxed_in": "r²SCAN", "starting_structure": "a calculated one from the Alexandria database"}, "values": {"largest_longitudinal_e_C_per_m2": 2.46, "largest_longitudinal_d_pC_per_N": 15.2, "largest_shear_d_pC_per_N": 35.8, "size_of_hydrostatic_d_pC_per_N": 5.9, "largest_longitudinal_g_mV_m_per_N": 57.9, "largest_thickness_coupling_k2_percent": 9.7, "largest_shear_thickness_coupling_k2_percent": 24.3, "largest_clamped_film_e31f_C_per_m2": 2.17, "largest_harvesting_figure_GPa": 18.8, "e_C_per_m2": {"e15": 0.31, "e24": 2.33, "e31": 0.54, "e32": 0.95, "e33": 1.27}, "d_pC_per_N": {"d15": 5.1, "d24": 35.8, "d31": -0.1, "d32": 0.9, "d33": 5.1}, "elastic_constants_GPa": {"C11": 295, "C12": 152, "C13": 84.7, "C22": 273, "C23": 141, "C33": 226, "C44": 65.2, "C55": 59.8, "C66": 100}}, "ground_state": {"method": "r²SCAN", "program": "dft", "energy_above_hull_meV_per_atom": 14, "magnetic_order": "none"}, "notes_on_the_results": {"notes": ["The longitudinal e is largest in size along (x, y, z) = (0.00, 0.75, 0.66), at +2.46 C/m². Of that, −0.05 comes from the electrons with the atoms held, and +2.51 from the atoms' shifts.", "A plate's most nearly longitudinal thickness vibration has a coupling k² of up to 9.7%, with the plate's normal along (x, y, z) = (0.00, 0.68, 0.73). Along it, the static permittivity with the cell held is 23.4, and the stiffness against stretching is 258 GPa. A shear thickness vibration's k² is up to 24.3%, with the normal along b. Its motion is along (x, y, z) = (0.00, 0.00, 1.00), with an e of 2.33 C/m² in size and a stiffness at zero field of 65.2 GPa. The static permittivity along that normal is 29.3.", "In a film that its substrate holds in the plane, the transverse coefficient e₃₁,f, which is the charge on its faces for a stretch in the plane, is up to 2.17 C/m² in size, with the film's normal along (x, y, z) = (0.00, 0.79, 0.62). With that normal, e₃₁,f is −2.17 C/m² for a stretch along (x, y, z) = (0.00, −0.62, 0.79), against −0.51 for one across that. Of the −2.17, +0.01 comes from the electrons with the atoms held, and −2.18 from the atoms' shifts, to which the vibration at 170 cm⁻¹ (42% Nb, 39% O and 19% Sc, by kinetic energy) gives −1.79. The harvesting figure e₃₁,f²/ε is up to 18.8 GPa, with the normal along (x, y, z) = (0.00, 0.76, 0.65), where e₃₁,f is 2.15 C/m² in size and the film's relative permittivity is 27.7.", "In size, the largest longitudinal d is 15.2 pC/N, along (x, y, z) = (0.00, 0.78, 0.62). The largest voltage coefficient g of a plate with electrodes on its faces, which is d over the free crystal's permittivity, both along its normal, is 57.9 mV m/N, along (x, y, z) = (0.00, 0.68, 0.74). The largest shear coefficient of any cut is 35.8 pC/N in size, with the field along b, and the shear in a plane that contains the field. The hydrostatic coefficient, which is the polarisation that an equal pressure on all sides gives, is 5.9 pC/N in size. For a field along the polar axis, in whichever sense gives the larger result, the least of the three principal strain coefficients is −0.1 pC/N. That is no further from zero than its error of 0.8 pC/N, so its sign isn't settled.", "The remaining notes are on the crystal's structure and ground state.", "The crystal lies 14 meV per atom above another structure of this formula, one from the Materials Project in space group P2/c."]}, "run_times": {"this_property": ["r²SCAN DFPT Γ-point phonons, permittivity and Born charges with their ground state (12 atoms, 72 k-points, further k-points of its own for the field's response): 21 s on 16 vCPUs (AMD EPYC).", "r²SCAN single point with Berry-phase polarisation, 7 runs (12 atoms, 5×5×5 k-mesh): 21 to 34 s each on 4 vCPUs (AMD EPYC), summing to 3.5 min.", "Together these used 20 vCPU-minutes."]}}